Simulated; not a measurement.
{"formula": "RbY3Ag2Te6", "space_group": "C2/m", "property": "orbital make-up of the electronic states", "method": {"name": "r²SCAN+rVV10, with Löwdin's projections of the states", "program": "our DFT code", "known_error": "In our tests on 61 crystals, our DFT code and VASP agreed within 0.05 eV on a centre and 1 point on a share nine times in ten, but another choice of orbitals often changes a share by 10 to 60% of itself, and typically moves a centre by 0.1 eV, or by 0.3 for an early metal's d and 0.7 for a metal's p."}, "notes": ["Our DFT code projects the states on free atoms' orbitals, made orthogonal by Löwdin's method, and our own script averages over energy, so counts and shares are approximate.", "A shell's centre is the mean energy of the middle 80% of its filled states, over all its element's atoms, and its marks are the means around their 10% and 90% points. Its count includes its share of the bonds, so a formally empty shell has one too.", "Energies are from the valence-band top, and states are counted down to −12 eV, or −17 for Rb 4p, Y 4d, Te 5s and Te 5p. A shell may have gaps between its marks, so its centre is a mean and needn't be a level. Weight in a distant band can pull a mark far out, and the centre too.", "The shares of the highest filled and the lowest empty state are means over any states that are degenerate with them. Those within 0.3 eV can differ, since a flatter band nearby can outweigh that state.", "The rest of the states lies in shells that aren't named, such as most elements' outer s, or in no orbital, as between the atoms. Most metals' empty p shells aren't projected on, so their neighbours' counts and shares take in part of that weight.", "The d shell of Y is wide enough to take in part of the neighbours' states, so its weight in the filled states can be too high.", "These states are calculated without spin–orbit coupling, which would split Rb 4p and Te 5p.", "The remaining notes are on the crystal's structure and ground state.", "r²SCAN+rVV10 puts Cu's and Ag's filled d levels too high, so such a compound's gap is typically 0.6 to 1.1 eV too narrow, and can close.", "With spin–orbit coupling a gap in r²SCAN+rVV10 is usually too narrow, so it needn't be nearer the real one than the gap without."], "caution": "The crystal's structure or ground state is in some doubt; see the notes after the results.", "structure": {"cell": {"a": 22.716, "b": 4.501, "c": 9.255, "beta": 117.98}, "sites": [["Rb", "2a", 0, 0, 0], ["Ag", "4i", 0.2772, 0, 0.7784], ["Y", "2c", 0, 0, 0.5], ["Y", "4i", 0.3316, 0, 0.4629], ["Te", "4i", 0.1525, 0, 0.749], ["Te", "4i", 0.1734, 0, 0.2947], ["Te", "4i", 0.4796, 0, 0.6936]], "relaxed_in": "r²SCAN+rVV10", "starting_structure": "a calculated one from the Alexandria database"}, "values": {"filled_shells": {"Rb 4p": {"electrons_per_atom": 6.0, "centre_eV": -11.01, "lower_mark_eV": -11.3, "upper_mark_eV": -10.4}, "Ag 4d": {"electrons_per_atom": 9.9, "centre_eV": -4.42, "lower_mark_eV": -5.0, "upper_mark_eV": -2.8}, "Y 4d": {"electrons_per_atom": 1.9, "centre_eV": null, "lower_mark_eV": null, "upper_mark_eV": -1.2}, "Te 5s": {"electrons_per_atom": 1.8, "centre_eV": -10.63, "lower_mark_eV": -11.3, "upper_mark_eV": -8.7}, "Te 5p": {"electrons_per_atom": 4.7, "centre_eV": -2.01, "lower_mark_eV": -4.1, "upper_mark_eV": -0.9}}, "shares_within_0.3_eV_of_the_valence_band_top_percent": {"Te 5p": 84, "Ag 4d": 7, "Y 4d": 6, "the rest": 2}, "shares_within_0.3_eV_of_the_conduction_band_bottom_percent": {"Y 4d": 73, "Te 5p": 13, "Ag 4d": 1, "Te 5s": 1, "the rest": 12}, "shares_of_the_highest_filled_state_percent": {"Te 5p": 88, "Ag 4d": 7, "Y 4d": 3, "the rest": 2}, "shares_of_the_lowest_empty_state_percent": {"Y 4d": 76, "Te 5p": 11, "Ag 4d": 1, "Te 5s": 1, "the rest": 11}}, "ground_state": {"method": "r²SCAN+rVV10", "program": "our DFT code", "energy_above_hull_meV_per_atom": 89, "magnetic_order": "none"}, "notes_on_the_results": {"notes": ["Part of Y 4d lies far down, among the s bands, which pull its lower mark down to −8.8 eV, and can pull its centre too, which comes out at −2.62 eV, so neither is given as a value.", "The highest energy at which Rb 4p holds most of the states is −10.82 eV, with no empty range between that and the next filled states.", "The remaining notes are on the crystal's structure and ground state.", "The crystal's relaxation moved far from the starting structure."]}, "run_times": {"this_property": ["Our DFT code, r²SCAN+rVV10 single point with density of states (12 atoms, 108 k-points, 1,183-point k-mesh for the density of states): 1.8 min on 16 vCPUs (Intel Xeon)."]}}